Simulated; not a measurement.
{"formula": "Ni4B2S6O25", "space_group": "P-3", "property": "band gap", "method": {"name": "HSE06, without phonons or spin–orbit coupling", "program": "dft", "known_error": "In our tests on 44 magnetic insulators of 3d metals, HSE06 missed the measured gap, mostly an edge of absorption, by 0.7 eV on average, and was usually too wide."}, "notes": ["The least direct gap is taken within one spin.", "HSE06's band edges were sought on its k-mesh, at points where the ground state's bands lie at or near their edges, and where its own levels pointed to a narrower gap. So a place that symmetry doesn't fix is usually taken from those bands, and is only rough.", "Excitations within a partly filled d shell can absorb light far below this gap.", "Coordinates of k are in the reciprocal axes of the conventional cell.", "The remaining notes are on the crystal's structure and ground state.", "r²SCAN+U can choose the wrong magnetic order, or give one to a crystal that really has none."], "caution": "The crystal's structure or ground state is in some doubt; see the notes after the results.", "values": {"band_gap_eV": 5.54, "gap_type": "between opposite spins", "valence_top_at": "Γ", "conduction_bottom_at": "near k = (0.67, −0.33, 0.31)", "least_direct_gap_eV": 5.72, "least_direct_gap_at": "near k = (0.49, −0.03, 0.43)", "sizes_of_the_largest_moments_within_atomic_spheres_μB": {"Ni": 1.75}}, "structure": {"cell": {"a": 7.945, "c": 7.464}, "sites": [["Ni", "2d", "1/3", "2/3", 0.0503], ["Ni", "2d", "1/3", "2/3", 0.4425], ["B", "2c", 0, 0, 0.1803], ["S", "6g", 0.0432, 0.3545, 0.7477], ["O", "1a", 0, 0, 0], ["O", "6g", 0.0593, 0.8648, 0.262], ["O", "6g", 0.117, 0.599, 0.2471], ["O", "6g", 0.1555, 0.429, 0.5844], ["O", "6g", 0.1593, 0.421, 0.9107]], "relaxed_in": "r²SCAN+U (U = 2.4 eV on Ni)", "starting_structure": "a calculated one from the Open Quantum Materials Database"}, "ground_state": {"method": "r²SCAN+U", "program": "dft", "energy_above_hull_meV_per_atom": 0, "band_gap_eV": 4.18, "magnetic_order": "ferromagnetic", "kind_of_order_is_decided_in_this_method": false}, "notes_on_the_results": {"notes": ["The valence top is in the majority spin, and the conduction bottom in the other.", "The remaining notes are on the crystal's structure and ground state.", "The magnetic order is undecided, since the lowest states are too close to rank with confidence."]}, "run_times": {"this_property": ["HSE06 single point with band energies (37 atoms, 18 k-points, bands at 4 k-points, spin-polarised): 1.9 min on 16 vCPUs (AMD EPYC)."]}}